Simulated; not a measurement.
{"material": "amorphous Ti₆₅Al₂₉Si₆ oxide", "family": "amorphous high-κ oxides", "design": {"base": "Ti", "second": "Al", "second_percent": 29, "third": "Si", "third_percent": 6, "fourth": null, "fourth_percent": 0, "nitrogen": 0}, "nominal_atomic_percent": {"Al": 10.16, "O": 64.97, "Si": 2.1, "Ti": 22.77}, "method": "One cell of this glass, which learned potentials quenched from the melt and DFT then relaxed. One cell's values scatter about the glass's. Springs kept the hot anions from pairing. So fast a quench leaves more disorder than a real glass has, and the composition may really crystallise or unmix. VASP then calculated the cells in r²SCAN+rVV10 at one k-point, without spin. A cell counts as relaxed if no force is over 0.15 eV/Å. A learned potential proposes how the ions follow a strain or a field, and directions in which it slides are pinned. That can leave one cell's modulus a fifth too high. The moduli are Voigt's averages, an upper bound. Neighbours are counted within 1.32 times the cation's usual distance to its three nearest anions, and their means are over the cations. The mean bond length averages each kind of bond's median. The formation energy is from the elements' crystals and molecules, whose runs had their own cutoff and k-meshes, with no correction. The electrons' responses are plain r²SCAN's. The spectrum is of independent electrons on a finer mesh, with the empty bands raised by HSE06's shift. Tauc's line is fitted where α is 30,000 to 200,000 per cm, and no gap is given where it ends well below the cells' lowest transitions. The index is at 633 nm, from ε∞ in a finite field, with that spectrum's dispersion.", "check_against_measurements": {"summary": "Against measurements on dense films and bulk glasses of oxides and oxynitrides, this method's mean error, and its root-mean-square error in a change, were: density 1% low and 5% (45 cases); Young's modulus 18% low and 21% (29 cases); index 1% high and 3% (34 cases); dielectric constant κ 3% low and 37% (76 cases); Tauc gap 13% low and 23% (31 cases, and 1 with no value). Over amorphous materials of all sorts, they were 1% high and 2% for 50 bond lengths, and 1% high and 13% for 53 coordination numbers. No formation energy or thermal conductivity was compared.", "properties": {"density": {"bar": "met", "least_change_taken_as_resolved": "12%"}, "Young's modulus": {"bar": "missed, with an error in a change of 21% (23% among films), against a bar of 11% and 64% for predicting no change", "least_change_taken_as_resolved": "26%"}, "refractive index": {"bar": "missed, with an error in a change of 4.1% among films, against a bar of 3.5% and 19% for predicting no change", "least_change_taken_as_resolved": "7%"}, "dielectric constant κ": {"bar": "missed, with an error in a change of 37% (45% among films), against a bar of 15% and 90% for predicting no change", "least_change_taken_as_resolved": "57%"}, "Tauc gap": {"bar": "missed, with an error in a change of 23%, against a bar of 9% and 39% for predicting no change", "least_change_taken_as_resolved": "26%"}, "mean bond length": {"bar": "missed, with an error in a change of 2.7% among films, against a bar of 2% and 22% for predicting no change", "least_change_taken_as_resolved": "4%"}, "mean coordination number": {"bar": "missed, with an error in a change of 13% (15% among films), against a bar of 10% and 69% for predicting no change", "least_change_taken_as_resolved": "17%"}}}, "atoms_in_the_cell": {"Al": 10, "O": 63, "Si": 2, "Ti": 22}, "density_g_per_cm3": 3.757, "youngs_modulus_gpa": 113.76, "mean_coordination": 5.324, "mean_bond_length_angstrom": 1.889, "formation_energy_ev_per_atom": -3.261, "bulk_modulus_gpa": 118.219, "shear_modulus_gpa": 42.46, "failures": [], "structure_from_the_learned_potential": {"cubic_cell_side_angstrom": 10.172, "positions_angstrom": {"Al": [[7.709, 0.774, 9.535], [1.79, 10.154, 1.978], [3.879, 9.293, 5.986], [10.058, 8.932, 9.698], [3.698, 1.562, 7.84], [1.939, 0.751, 4.96], [5.859, 3.4, 9.008], [2.794, 3.85, 4.254], [7.877, 8.424, 1.374], [5.842, 3.742, 6.224]], "O": [[0.315, 5.482, 7.72], [5.844, 4.984, 9.802], [3.973, 7.984, 9.925], [6.201, 2.062, 5.516], [1.516, 2.193, 1.063], [1.849, 7.462, 6.937], [2.48, 9.249, 4.782], [0.988, 10.005, 0.434], [5.483, 5.672, 6.477], [1.1, 4.548, 9.912], [6.647, 7.228, 8.611], [9.749, 7.726, 8.407], [1.008, 3.604, 3.746], [0.513, 1.671, 5.631], [9.017, 8.759, 2.79], [5.274, 0.361, 7.442], [3.979, 7.71, 2.587], [6.515, 9.162, 2.33], [6.959, 2.353, 9.953], [2.193, 2.403, 8.491], [1.685, 8.352, 2.366], [8.436, 5.399, 9.376], [2.977, 5.688, 4.389], [4.201, 8.313, 7.478], [6.774, 8.699, 6.183], [4.514, 2.858, 0.173], [8.35, 1.468, 2.529], [6.938, 4.042, 1.832], [0.825, 0.529, 3.394], [8.864, 5.98, 3.106], [8.444, 6.354, 6.518], [5.081, 10.094, 4.708], [4.22, 7.662, 5.066], [5.448, 1.958, 2.525], [3.515, 0.296, 1.83], [9.651, 7.432, 0.751], [5.179, 5.355, 2.864], [8.326, 0.545, 5.169], [6.405, 7.024, 4.095], [1.678, 7.264, 9.671], [1.796, 3.849, 6.046], [8.405, 9.448, 0.017], [9.225, 3.899, 5.633], [9.971, 9.106, 6.139], [3.024, 1.929, 4.218], [3.088, 5.285, 8.077], [1.377, 5.952, 1.972], [4.787, 2.972, 7.639], [7.095, 3.828, 7.589], [9.221, 1.741, 10.135], [4.467, 3.76, 4.952], [3.683, 0.512, 9.358], [9.612, 3.869, 1.638], [6.036, 0.027, 10.112], [3.136, 3.822, 2.414], [7.901, 0.682, 7.719], [3.597, 5.622, 0.688], [0.256, 0.137, 8.38], [0.689, 7.139, 4.503], [9.943, 2.985, 7.994], [2.962, 0.632, 6.514], [6.795, 4.549, 4.714], [7.057, 6.88, 1.039]], "Si": [[6.988, 6.128, 9.79], [0.469, 3.303, 5.245]], "Ti": [[2.845, 7.162, 1.111], [5.422, 8.496, 3.505], [7.129, 5.342, 3.192], [8.21, 2.825, 1.298], [2.984, 7.074, 8.284], [4.877, 1.835, 4.195], [8.872, 4.31, 7.416], [4.821, 9.322, 9.001], [0.785, 1.573, 9.656], [1.707, 4.118, 7.999], [6.677, 0.371, 6.257], [9.597, 0.547, 6.808], [4.84, 5.824, 4.691], [0.002, 7.073, 2.723], [4.766, 1.17, 0.918], [1.267, 3.931, 1.662], [2.483, 7.544, 4.057], [0.032, 7.342, 6.652], [9.147, 0.264, 3.549], [4.639, 4.347, 1.432], [6.792, 7.011, 6.774], [0.039, 6.108, 9.638]]}}, "structure_relaxed_by_dft": {"cubic_cell_side_angstrom": 10.18, "positions_angstrom": {"Al": [[7.707, 0.786, 9.555], [1.794, 10.167, 1.97], [3.88, 9.32, 5.987], [10.04, 8.939, 9.696], [3.689, 1.57, 7.849], [1.939, 0.764, 4.958], [5.866, 3.408, 9.014], [2.8, 3.863, 4.242], [7.883, 8.441, 1.384], [5.831, 3.746, 6.238]], "O": [[0.307, 5.425, 7.732], [5.862, 4.981, 9.83], [3.976, 8.012, 9.945], [6.183, 2.064, 5.532], [1.539, 2.158, 1.066], [1.847, 7.423, 6.933], [2.476, 9.266, 4.793], [0.987, 9.986, 0.43], [5.479, 5.672, 6.475], [1.102, 4.521, 9.9], [6.656, 7.212, 8.592], [9.792, 7.7, 8.426], [1.022, 3.622, 3.732], [0.506, 1.686, 5.601], [9.034, 8.779, 2.795], [5.271, 0.367, 7.455], [3.999, 7.708, 2.61], [6.523, 9.173, 2.343], [6.973, 2.372, 9.964], [2.168, 2.398, 8.491], [1.699, 8.349, 2.374], [8.451, 5.394, 9.397], [2.973, 5.704, 4.371], [4.166, 8.359, 7.492], [6.769, 8.71, 6.199], [4.518, 2.868, 0.179], [8.362, 1.449, 2.546], [6.971, 4.042, 1.852], [0.839, 0.524, 3.391], [8.858, 6.008, 3.087], [8.477, 6.39, 6.507], [5.082, 10.105, 4.715], [4.218, 7.676, 5.085], [5.442, 1.979, 2.524], [3.525, 0.27, 1.848], [9.672, 7.45, 0.741], [5.199, 5.347, 2.882], [8.337, 0.553, 5.203], [6.401, 7.016, 4.134], [1.711, 7.224, 9.669], [1.803, 3.854, 6.047], [8.395, 9.457, 0.014], [9.245, 3.936, 5.617], [9.986, 9.152, 6.191], [3.024, 1.944, 4.217], [3.128, 5.282, 8.102], [1.356, 5.948, 1.934], [4.775, 2.983, 7.656], [7.088, 3.841, 7.594], [9.235, 1.725, 10.17], [4.467, 3.777, 4.95], [3.667, 0.528, 9.371], [9.645, 3.846, 1.651], [6.028, 0.055, 10.126], [3.14, 3.831, 2.404], [7.896, 0.7, 7.739], [3.635, 5.642, 0.721], [0.237, 0.131, 8.401], [0.68, 7.171, 4.508], [9.867, 2.868, 7.924], [2.96, 0.655, 6.511], [6.819, 4.521, 4.74], [7.068, 6.903, 1.025]], "Si": [[7.0, 6.136, 9.792], [0.477, 3.322, 5.23]], "Ti": [[2.856, 7.175, 1.113], [5.432, 8.497, 3.519], [7.144, 5.325, 3.227], [8.234, 2.821, 1.309], [2.991, 7.081, 8.279], [4.873, 1.837, 4.197], [8.883, 4.276, 7.407], [4.812, 9.351, 9.012], [0.793, 1.552, 9.668], [1.746, 4.142, 8.004], [6.68, 0.375, 6.266], [9.593, 0.636, 6.854], [4.833, 5.835, 4.7], [0.008, 7.08, 2.708], [4.753, 1.178, 0.924], [1.297, 3.926, 1.641], [2.483, 7.561, 4.078], [0.027, 7.391, 6.611], [9.175, 0.266, 3.577], [4.677, 4.354, 1.431], [6.812, 7.011, 6.754], [0.037, 6.113, 9.631]]}}, "run_times": ["melt and quench on the learned potential PET-MAD-S 1.6 (with VASP's single points, to correct its pressure), 6 runs (97 to 100 atoms): 6,734 to 9,759 s each on 4 vCPUs (AMD EPYC).", "r²SCAN+rVV10 relaxation in VASP, 6 runs (97 to 100 atoms): 472 to 3,195 s each on 16 vCPUs (AMD EPYC).", "r²SCAN response to a field in VASP, 4 runs (97 to 100 atoms): 689 to 1,805 s each on 16 vCPUs (AMD EPYC, Intel Xeon).", "r²SCAN+rVV10 force constants in VASP, 4 runs (97 to 100 atoms): 373 to 1,652 s each on 16 vCPUs (AMD EPYC, Intel Xeon).", "r²SCAN+rVV10 elastic constants in VASP, 6 runs (97 to 100 atoms): 976 to 4,499 s each on 16 vCPUs (AMD EPYC).", "HSE06 levels in VASP, 4 runs (97 to 100 atoms): 116 to 363 s each on 16 vCPUs (AMD EPYC, Intel Xeon).", "r²SCAN optical spectrum in VASP, 4 runs (97 to 100 atoms): 541 to 899 s each on 16 vCPUs (AMD EPYC)."]}